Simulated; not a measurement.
{"formula": "EuNi2P2", "space_group": "I4/mmm", "property": "Bader charges", "method": {"name": "r²SCAN, with Bader's analysis of the density", "program": "our DFT code", "known_error": "In our tests on over 100 crystals, our DFT code's and VASP's mean charges of an element differed by 0.01 e in the median, and by about 0.3 e at most, in perchlorates, where our DFT code's match a calculation with all the electrons."}, "notes": ["A Bader charge is not an oxidation state: in a salt it's usually smaller, and in an alloy it also counts how the atoms share the space.", "Our own script averages the atoms' charges, and gives any maximum of the density on a bond between two like atoms of a non-metal or metalloid to those atoms.", "Electrons between the atoms, as in an electride, count as an atom's unless the density has a maximum there.", "The remaining notes are on the crystal's structure and ground state.", "r²SCAN puts Eu's filled 4f levels too high, which narrows the gap of a compound of divalent Eu or closes it, and its volume can be 5% too small.", "r²SCAN can choose the wrong magnetic order in a metal."], "values": {"mean_charges_e": {"Eu": 1.37, "Ni": 0.03, "P": -0.72}, "mean_basin_volumes_Å3": {"Eu": 16.6, "Ni": 11.6, "P": 16.7}}, "structure": {"cell": {"a": 3.928, "c": 9.483}, "sites": [["Eu", "2a", 0, 0, 0], ["Ni", "4d", 0, 0.5, 0.25], ["P", "4e", 0, 0, 0.3717]], "relaxed_in": "r²SCAN", "starting_structure": "a measured one from the Crystallography Open Database"}, "ground_state": {"method": "r²SCAN", "program": "our DFT code", "energy_above_hull_meV_per_atom": 0, "magnetic_order": "antiferromagnetic"}, "run_times": {"this_property": ["Our DFT code, r²SCAN single point with Bader charges (10 atoms, 600 k-points, spin-polarised): 67 s on 4 vCPUs (AMD EPYC)."]}}